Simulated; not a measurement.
{"formula": "Mg5Pd6Sb", "space_group": "Cmmm", "property": "Mössbauer parameters", "of": {"nucleus": "121Sb"}, "method": {"name": "r²SCAN", "program": "dft", "known_error": "In our tests its isomer shifts missed 16 measured ones by 0.5 mm/s on average, and its quadrupole couplings missed 83 measured ones of various elements, three of them Sb's, by 10% in the median."}, "notes": ["The parameters are for atoms at rest. Velocities are for the γ ray of 37.13 keV. The coupling is eQVzz, for the ground level's tabulated quadrupole moment Q of −543 mb (Stone, IAEA, INDC(NDS)-0833, 2021).", "The isomer shift is against InSb, from the density at the nucleus by a straight line that is fitted to the measured shifts of 16 sites. In our tests that line put InSb itself at +0.47 mm/s, and not at zero. How well it ranks similar crystals hasn't been tested.", "Spin–orbit coupling is left out, which can move the gradients at and beside Sb. In our tests it moved some heavy elements' by next to nothing, and Bi's in Bi₂Se₃ by over half."], "values": {"sites": {"Sb": {"isomer_shift_mm_per_s": 2.11, "quadrupole_coupling_mm_per_s": -1.04, "Vzz_1e21_V_per_m2": 2.38, "asymmetry": 0.43, "Vzz_axis": "along c"}}}, "structure": {"cell": {"a": 4.529, "b": 13.622, "c": 6.287}, "sites": [["Mg", "2a", 0, 0, 0], ["Mg", "4i", 0, 0.3319, 0], ["Mg", "4j", 0, 0.3305, 0.5], ["Pd", "4l", 0, 0.5, 0.2471], ["Pd", "8n", 0, 0.1667, 0.2508], ["Sb", "2d", 0, 0, 0.5]], "relaxed_in": "r²SCAN", "starting_structure": "a calculated one from the Alexandria database"}, "ground_state": {"method": "r²SCAN", "program": "dft", "energy_above_hull_meV_per_atom": 7, "magnetic_order": "none"}, "notes_on_the_results": {"notes": ["By Löwdin's projections, Sb's valence shell holds 1.62 s and 3.87 p electrons, of which the p orbital along the axis of Vzz holds 1.26 electrons, and the two across it 1.30 each on average. These counts move charge from anions to cations, so they compare only between sites with like neighbours, and to about 0.03 electron. In our tests an imbalance of under 0.2 electron followed the gradient poorly. In a few test crystals an s electron was worth about −19 mm/s of shift, and a p electron +1.", "The remaining notes are on the crystal's structure and ground state.", "The crystal's relaxation began in space group P2/m with 12 atoms in the primitive cell, and ended within 0.03 Å of the higher symmetry of space group Cmmm."]}, "run_times": {"this_property": ["r²SCAN single point with electric field gradients, 2 runs (12 atoms): 13 s (480 k-points) and 25 s (980 k-points) on 16 vCPUs (AMD EPYC).", "r²SCAN single point (12 atoms, 480 k-points): 21 s on 16 vCPUs (AMD EPYC).", "Together these used 16 vCPU-minutes."]}}